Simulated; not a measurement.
{"formula": "Ti4MoC4", "space_group": "I4/m", "property": "optical response and colour of a metal", "method": {"name": "r²SCAN", "program": "dft", "known_error": "In our tests on 21 metals, its reflectance near 633 nm missed the measured one by 4 percentage points in the median, but by 19 to 28 in copper, TiN and AuAl₂, and in an earlier test by 38 in VN."}, "notes": ["The spectrum is that of independent particles, without local fields or spin–orbit coupling. The free electrons' damping isn't calculated, but taken as 0.1 eV. The transitions between bands are smeared by 0.1 eV, and their lifetimes, which would smooth peaks and dips, are left out.", "A reflectance is a flat surface's at normal incidence, and the colour is that of its mirror reflection in daylight. They and ε are means over polarisations. The film is free-standing and has that mean ε, and the sunlight is AM1.5G. The sphere is far smaller than the wavelength, and a value for a range is a mean over photon energy.", "The lowest plasmon is taken as the first energy at which ε₁ rises through zero with an ε₂ under 2, or under 5 if that zero is sharp. The strongest peak of energy loss can lie far higher. Over 8 eV ε₁ often grazes zero, so the plasmon can be many eV wide, and another zero could have counted. Its energy hasn't been tested against measurement."], "values": {"unscreened_plasma_energy_of_free_electrons_eV": 3.83, "least_unscreened_plasma_energy_over_polarisations_eV": 3.67, "polarisation_of_plasmon_and_onset": "along c", "lowest_plasmon_eV": 12.04, "interband_onset_eV": null, "reflectance_percent": {"450 nm": 45, "550 nm": 47, "633 nm": 48, "650 nm": 49}, "permittivity_at_633_nm": {"ε1": 3.7, "ε2": 17}, "interband_ε2": {"0.5 eV": 61, "0.75 eV": 41, "1 eV": 23, "1.25 eV": 18, "1.5 eV": 17, "2 eV": 17, "3 eV": 16, "5 eV": 10}, "colour_CIELAB": {"L*": 74, "a*": 1, "b*": 1, "C*": 2}, "sunlight_absorbed_by_an_opaque_piece_percent": 47, "daylight_through_a_10_nm_film_percent": 27, "width_of_hyperbolic_range_eV": 0.0, "absorption_of_a_small_sphere_in_water_um2_per_um3": {"400 to 700 nm": 13, "700 to 1350 nm": 6.4}, "mean_interband_ε2_from_800_to_2500_nm": 29}, "structure": {"cell": {"a": 6.803, "c": 4.342}, "sites": [["Ti", "8h", 0.189, 0.3909, 0], ["Mo", "2a", 0, 0, 0], ["C", "8h", 0.0979, 0.7023, 0]], "relaxed_in": "r²SCAN", "starting_structure": "a calculated one from the Alexandria database"}, "ground_state": {"method": "r²SCAN", "program": "dft", "energy_above_hull_meV_per_atom": 66, "magnetic_order": "none"}, "notes_on_the_results": {"notes": ["The free electrons' plasma energy is 3.83 eV (3.7 across c and 4.1 along c). The plasmon is given for light polarised along c, where the crystal conducts best. That polarisation's ε₁ first rises through zero at 1.06 eV, but with an ε₂ of 19 that is too damped to count as a plasmon. The lowest zero that is sharp, or has little loss, is the plasmon at 12.04 eV.", "For light polarised along c, the ε₂ of the transitions between bands is already over 1 at 0.3 eV, the lowest energy that is looked at, so no onset is given. A clear window, in which it stays under 1 just above the plasmon, is looked for only where the plasmon lies under 5 eV.", "At 633 nm, depending on the polarisation, it reflects 47% across c and 50% along c, a contrast of 3 points.", "The absorption of a small sphere of it in water has no strong, clear peak between 0.5 and 5 eV, but rises to 47 μm² per μm³ by 5 eV. The sphere's plasmon needs ε₁ near −3.5 and a small ε₂.", "From 5.20 eV to 5.78 eV, ε₁ is negative for one polarisation and positive for another, and that is the widest of several such stretches. But to count as hyperbolic it has to be larger in size than ε₂ in both, and no such range is 0.05 eV wide. Within that stretch it comes nearest at 5.32 eV, where ε is 0.42 + 9.8i across c and −0.50 + 9.7i along c."]}, "run_times": {"this_property": ["r²SCAN single point with independent-particle optics (9 atoms, 640 k-points, 59 empty bands): 10 min on 4 vCPUs (AMD EPYC)."]}}